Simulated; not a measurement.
{"formula": "ZnBeS2", "space_group": "I-42d", "property": "relaxed structure and formation energy", "method": {"name": "r²SCAN", "program": "dft", "known_error": "On compounds other than oxides and halides in our tests, it missed measured formation enthalpies by 0.06 eV per atom and volumes by 1.6% on average. Its competing phases and elements may have used any of our builds. Put on one zero, their energies agreed within 0.13 meV per atom in nine of ten, but about one magnetic run in fifty ended in another state."}, "notes": ["A learned potential took the relaxation's first steps, and DFT finished it. No distortion of lower symmetry was looked for, except any that an order of spins or orbitals brings, so the crystal may be unstable against one.", "The hull is built from a list of measured and predicted phases of these elements, in the same method. Most of those were relaxed by a learned potential and then loosely by DFT, which in a few left the potential's cell as it was.", "The formation energy is relative to hcp Zn, hcp Be and orthorhombic S₈.", "The gap in r²SCAN is typically 20 to 30% too narrow, by our tests."], "structure": {"cell": {"a": 5.152, "c": 10.127}, "sites": [["Zn", "4a", 0, 0, 0], ["Be", "4b", 0, 0, 0.5], ["S", "8d", 0.284, 0.25, 0.125]], "relaxed_in": "r²SCAN", "before_relaxation": {"source": "a calculated one from the Alexandria database", "space_group": "I-42d", "cell": {"a": 5.183, "c": 10.173}, "sites": [["Zn", "4a", 0, 0, 0], ["Be", "4b", 0, 0, 0.5], ["S", "8d", 0.2869, 0.25, 0.125]]}}, "values": {"formation_energy_eV_per_atom": -1.089, "energy_above_hull_meV_per_atom": 13, "cohesive_energy_eV_per_atom": 3.88, "band_gap_eV": 3.56, "gap_is_direct": true, "least_direct_gap_eV": 3.56, "density_g_per_cm3": 3.42, "volume_Å3_per_atom": 16.8, "magnetic_order": "none", "dimensions_of_bonding": 3, "is_polar": false, "nearest_neighbours_Å": {"Be–S": 2.12, "Zn–S": 2.32}, "neighbours": {"Zn": "4 S at 2.32 Å [ZnS₄ tetrahedron, angles 107 to 114°]", "Be": "4 S at 2.12 Å [BeS₄ tetrahedron]", "S": "2 Be at 2.12 Å and 2 Zn at 2.32 Å"}, "shortest_distances_of_other_pairs_Å": {"Zn–Zn": 3.61, "Zn–Be": 3.61, "Be–Be": 3.61}, "lowest_mixture_of_other_formulas": [{"formula": "BeS", "space_group": "F-43m", "share_of_atoms": 0.5, "formation_energy_eV_per_atom": -1.222, "structure_is_from": "the Materials Project"}, {"formula": "ZnS", "space_group": "F-43m", "share_of_atoms": 0.5, "formation_energy_eV_per_atom": -0.982, "structure_is_from": "the Materials Project"}], "energy_above_that_mixture_meV_per_atom": 13}, "notes_on_the_results": {"notes": ["Through its 4 S, Zn shares corners with 4 Zn (Zn–S–Zn 102°) and 8 Be. Through its 4 S, Be shares corners with 8 Zn and 4 Be (Be–S–Be 117°).", "Another structure of this formula, one from the Materials Project in space group R3m, lies 38 meV per atom above the crystal.", "No moments survive from a start with parallel spins.", "The band gap is direct, at Γ."]}, "run_times": {"relaxation_and_ground_state": ["The learned potential PET-MAD, first guess at the structure, which DFT may not use (8 atoms): 9 s on 4 vCPUs (AMD EPYC).", "r²SCAN single point, 2 runs (8 atoms): 7 s (75 k-points, spin-polarised) and 9 s (288 k-points) on 4 vCPUs (AMD EPYC).", "r²SCAN relaxation (8 atoms, 75 k-points, 4 steps): 9 s on 4 vCPUs (AMD EPYC).", "r²SCAN single point with band energies, 2 runs (8 atoms, 75 k-points): 6 s (bands at 4 k-points) and 8 s (bands at 55 k-points) on 4 vCPUs (AMD EPYC).", "Together these used 3.2 vCPU-minutes."]}}